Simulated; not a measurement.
{"material": "β-Al₀.₅In₀.₂₅Ga₁.₂₅O₃/β-Al₀.₅Ga₁.₅O₃ on β-Al₀.₅Ga₁.₅O₃(−201)", "family": "junctions of β-Ga₂O₃'s alloys", "design": {"substrate": "beta-Al0.5Ga1.5O3", "face": "-201", "first": "beta-Al0.5In0.25Ga1.25O3", "second": "beta-Al0.5Ga1.5O3"}, "junction": "β-Al₀.₅In₀.₂₅Ga₁.₂₅O₃/β-Al₀.₅Ga₁.₅O₃ on β-Al₀.₅Ga₁.₅O₃(−201)", "structure": "β-gallia", "substrate": "β-Al₀.₅Ga₁.₅O₃", "face": "(−201)", "method": {"program": "dft", "version": "0.2.0 for most permittivities and relaxations of superlattices", "settings": "PAW at 520 eV. Each layer is relaxed in r²SCAN as a strained bulk crystal. Its band edges are those of a dielectric-dependent hybrid, which is PBE0 with its share of exact exchange set once to the inverse of the layer's electronic permittivity in r²SCAN. r²SCAN adds the shifts from a finer k-mesh and from spin–orbit coupling. The potentials at the atoms of an r²SCAN superlattice line up the two layers, whose middles are held while the interfaces relax, and the barriers are the mean of its two interfaces'."}, "check_against_measurements": {"summary": "The barrier for electrons was compared with 10 measured junctions of β-(Al,Ga)₂O₃ on β-Ga₂O₃ (Bhuiyan et al., 2020, 2021 and 2023; Wakabayashi et al., 2018), each a valence offset from photoemission plus measured gaps, with up to 52% Al, which was rounded to eighths. Its mean error was 0.07 eV in a value and 0.12 eV in a change between two junctions, but nine of the ten come from one laboratory and are uncertain by 0.15 to 0.2 eV, and four are on (100), which isn't offered here since its calculated value depends by up to 0.2 eV on where the alloy's cell is cut. The barrier for holes, on which the type of alignment rests, failed its check, and the face's effect, alloys with In or more Al, other substrates and the gaps are unchecked.", "properties": {"barrier for electrons": {"bar": "met", "least_change_taken_as_resolved": "0.2 eV"}}, "failed": {"barrier for holes": "an error in a change of 0.133 eV, against a bar of 0.06 and 0.125 for predicting no change"}}, "warnings": "An alloy is one small ordered cell, the interfaces are undoped, and the atoms don't vibrate. Whether a layer could be grown, or would relax its strain, separate or take another structure, is untested.", "definitions": "The barrier for electrons is the second layer's conduction edge less the first's, and that for holes is the first's valence edge less the second's. Of the four methods, the last is the result, and the only one that the check against measurements speaks of. The substrate only sets the lattice in the plane. Strain is positive under tension, against a lattice that in an alloy is interpolated linearly between calculated ones.", "barriers_from_the_first_layer_into_the_second_eV": {"r²SCAN": {"electrons": 0.047, "holes": 0.211}, "HSE06": {"electrons": 0.067, "holes": 0.217}, "dielectric-dependent hybrid": {"electrons": 0.079, "holes": 0.233}, "that hybrid with spin–orbit coupling": {"electrons": 0.079, "holes": 0.233}}, "calculated_alignment": "between straddling and staggered, as one barrier is under 0.1 eV", "layers": [{"material": "β-Al₀.₅In₀.₂₅Ga₁.₂₅O₃", "is_an_ordered_model_of_an_alloy": true, "strains_along_the_cell_vectors_in_the_plane_percent": [-1.75, -1.54], "principal_strains_in_the_plane_percent": [-1.75, -1.54], "strain_along_the_growth_percent": 1.39, "mean_bonds_A": {"In–O": 2.124, "Al–O": 1.944, "Ga–O": 1.984, "Ga–O in tetrahedra": 1.84}, "electronic_permittivity_r2scan": 3.59, "share_of_exact_exchange": 0.279, "orbitals_of_the_edges_r2scan": {"valence": {"O 2p": 0.977, "Ga 4p": 0.007, "Ga 3d": 0.005}, "conduction": {"O 2s": 0.295, "O 2p": 0.069, "In 5s": 0.135, "In 5p": 0.005, "Al 3s": 0.073, "Ga 4s": 0.41, "Ga 4p": 0.011}}, "gap_eV": {"r²SCAN": 3.111, "HSE06": 4.218, "dielectric-dependent hybrid": 5.241, "that hybrid with spin–orbit coupling": 5.242}, "structure_before_relaxing_A": {"symbols": ["O", "O", "O", "O", "O", "O", "O", "O", "O", "O", "O", "O", "In", "Al", "Ga", "Al", "Ga", "Ga", "Ga", "Ga"], "cell": [[14.598322, 0.0, 0.0], [0.0, 3.007, 0.0], [3.468182, 0.0, 4.738423]], "positions": [[3.278105, 0.0, 1.028238], [10.577266, 1.5035, 1.028238], [12.952599, 0.0, 1.042453], [5.653438, 1.5035, 1.042453], [8.159836, 0.0, 1.255682], [15.458997, 1.5035, 1.255682], [9.906668, 0.0, 3.482741], [2.607507, 1.5035, 3.482741], [5.113905, 0.0, 3.69597], [12.413066, 1.5035, 3.69597], [14.788398, 0.0, 3.710185], [7.489237, 1.5035, 3.710185], [4.984239, 0.0, 0.028431], [12.2834, 1.5035, 0.028431], [13.082265, 0.0, 4.709993], [5.783104, 1.5035, 4.709993], [14.619723, 0.0, 1.824293], [7.320562, 1.5035, 1.824293], [3.446781, 0.0, 2.91413], [10.745942, 1.5035, 2.91413]]}, "structure_after_relaxing_A": {"symbols": ["O", "O", "O", "O", "O", "O", "O", "O", "O", "O", "O", "O", "In", "Al", "Ga", "Al", "Ga", "Ga", "Ga", "Ga"], "cell": [[14.598322, 0.0, 0.0], [0.0, 3.007, 0.0], [3.426683, 0.0, 4.75661]], "positions": [[3.087823, -0.0, 1.067727], [10.659518, 1.5035, 0.954816], [12.916469, -0.0, 0.983586], [5.669453, 1.5035, 1.262247], [8.21935, 0.0, 1.249652], [15.397728, 1.5035, 1.254481], [10.025224, 0.0, 3.393516], [2.520798, 1.5035, 3.533904], [4.973101, -0.0, 3.83637], [12.481461, 1.5035, 3.673136], [14.82378, 0.0, 3.717821], [7.287075, 1.5035, 3.716145], [4.993609, 0.0, 0.012384], [12.310042, 1.5035, -0.031335], [13.107311, 0.0, 4.71962], [5.603959, 1.5035, 4.781271], [14.54762, -0.0, 1.851677], [7.365077, 1.5035, 1.870161], [3.374948, -0.0, 2.924922], [10.8857, 1.5035, 2.794]]}}, {"material": "β-Al₀.₅Ga₁.₅O₃", "is_an_ordered_model_of_an_alloy": true, "strains_along_the_cell_vectors_in_the_plane_percent": [0.0, 0.0], "principal_strains_in_the_plane_percent": [0.0, 0.0], "strain_along_the_growth_percent": -0.04, "mean_bonds_A": {"Al–O": 1.941, "Ga–O": 1.99, "Ga–O in tetrahedra": 1.843}, "electronic_permittivity_r2scan": 3.56, "share_of_exact_exchange": 0.281, "orbitals_of_the_edges_r2scan": {"valence": {"O 2p": 0.984, "Ga 3d": 0.011}, "conduction": {"O 2s": 0.307, "O 2p": 0.046, "Al 3s": 0.075, "Ga 4s": 0.559, "Ga 4p": 0.012}}, "gap_eV": {"r²SCAN": 3.37, "HSE06": 4.502, "dielectric-dependent hybrid": 5.553, "that hybrid with spin–orbit coupling": 5.554}, "structure_before_relaxing_A": {"symbols": ["O", "O", "O", "O", "O", "O", "O", "O", "O", "O", "O", "O", "Al", "Ga", "Al", "Ga", "Ga", "Ga", "Ga", "Ga"], "cell": [[14.598322, 0.0, 0.0], [0.0, 3.007, 0.0], [3.398324, 0.0, 4.651937]], "positions": [[3.262946, 0.0, 1.00947], [10.562107, 1.5035, 1.00947], [12.93723, 0.0, 1.023426], [5.638069, 1.5035, 1.023426], [8.141324, 0.0, 1.232763], [15.440485, 1.5035, 1.232763], [9.855323, 0.0, 3.419173], [2.556162, 1.5035, 3.419173], [5.059416, 0.0, 3.62851], [12.358577, 1.5035, 3.62851], [14.7337, 0.0, 3.642466], [7.434539, 1.5035, 3.642466], [4.983819, 0.0, 0.027912], [12.28298, 1.5035, 0.027912], [13.012827, 0.0, 4.624025], [5.713666, 1.5035, 4.624025], [14.592828, 0.0, 1.790996], [7.293667, 1.5035, 1.790996], [3.403818, 0.0, 2.860941], [10.702979, 1.5035, 2.860941]]}, "structure_after_relaxing_A": {"symbols": ["O", "O", "O", "O", "O", "O", "O", "O", "O", "O", "O", "O", "Al", "Ga", "Al", "Ga", "Ga", "Ga", "Ga", "Ga"], "cell": [[14.598322, 0.0, 0.0], [0.0, 3.007, 0.0], [3.409314, 0.0, 4.650172]], "positions": [[3.338374, 0.0, 0.98453], [10.512331, 1.5035, 1.007306], [12.917642, -0.0, 1.042019], [5.651701, 1.5035, 0.962062], [8.175895, 0.0, 1.195284], [15.456874, 1.5035, 1.225825], [9.831742, -0.0, 3.454888], [2.550763, 1.5035, 3.424346], [5.089994, 0.0, 3.608153], [12.355935, 1.5035, 3.68811], [14.669262, -0.0, 3.665642], [7.495305, 1.5035, 3.642866], [5.008278, 0.0, 0.000463], [12.252828, 1.5035, 0.022596], [12.999359, -0.0, 4.649708], [5.754809, 1.5035, 4.627576], [14.579031, -0.0, 1.806134], [7.297231, 1.5035, 1.777911], [3.428606, 0.0, 2.844038], [10.710405, 1.5035, 2.872261]]}}], "superlattice": {"thicknesses_A": {"β-Al₀.₅Ga₁.₅O₃": 14.0, "β-Al₀.₅In₀.₂₅Ga₁.₂₅O₃": 14.3}, "atoms_held": [1, 4, 7, 10, 13, 16, 19, 22, 25, 28, 31, 34, 37, 40, 43, 46, 49, 52, 55, 58, 61, 64, 67, 70, 73, 76, 79, 82, 85, 88, 91, 94, 97, 100, 103, 106, 109, 112, 115, 118], "structure_before_relaxing_A": {"symbols": ["O", "O", "O", "O", "O", "O", "O", "O", "O", "O", "O", "O", "O", "O", "O", "O", "O", "O", "O", "O", "O", "O", "O", "O", "O", "O", "O", "O", "O", "O", "O", "O", "O", "O", "O", "O", "Al", "Al", "Al", "Ga", "Ga", "Ga", "Al", "Al", "Al", "Ga", "Ga", "Ga", "Ga", "Ga", "Ga", "Ga", "Ga", "Ga", "Ga", "Ga", "Ga", "Ga", "Ga", "Ga", "O", "O", "O", "O", "O", "O", "O", "O", "O", "O", "O", "O", "O", "O", "O", "O", "O", "O", "O", "O", "O", "O", "O", "O", "O", "O", "O", "O", "O", "O", "O", "O", "O", "O", "O", "O", "In", "In", "In", "Al", "Al", "Al", "Ga", "Ga", "Ga", "Al", "Al", "Al", "Ga", "Ga", "Ga", "Ga", "Ga", "Ga", "Ga", "Ga", "Ga", "Ga", "Ga", "Ga"], "cell": [[14.598322, 0.0, 0.0], [0.0, 3.007, 0.0], [5.909669, 0.0, 28.220346]], "positions": [[3.338374, 0.0, 0.98453], [6.747688, 0.0, 5.634702], [10.157002, 0.0, 10.284874], [10.512331, 1.5035, 1.007306], [13.921645, 1.5035, 5.657478], [2.732637, 1.5035, 10.30765], [12.917642, 0.0, 1.042019], [1.728634, 0.0, 5.692191], [5.137948, 0.0, 10.342363], [5.651701, 1.5035, 0.962062], [9.061015, 1.5035, 5.612234], [12.470329, 1.5035, 10.262406], [8.175895, 0.0, 1.195284], [11.585209, 0.0, 5.845456], [14.994523, 0.0, 10.495628], [0.858552, 1.5035, 1.225825], [4.267866, 1.5035, 5.875997], [7.67718, 1.5035, 10.526169], [9.831742, 0.0, 3.454888], [13.241056, 0.0, 8.10506], [16.65037, 0.0, 12.755232], [2.550763, 1.5035, 3.424346], [5.960077, 1.5035, 8.074518], [9.369391, 1.5035, 12.72469], [5.089994, 0.0, 3.608153], [8.499308, 0.0, 8.258325], [11.908622, 0.0, 12.908497], [12.355935, 1.5035, 3.68811], [15.765249, 1.5035, 8.338282], [4.576241, 1.5035, 12.988454], [14.669262, 0.0, 3.665642], [3.480254, 0.0, 8.315814], [6.889568, 0.0, 12.965986], [7.495305, 1.5035, 3.642866], [10.904619, 1.5035, 8.293038], [14.313933, 1.5035, 12.94321], [5.008278, 0.0, 0.000463], [8.417592, 0.0, 4.650635], [11.826906, 0.0, 9.300807], [12.252828, 1.5035, 0.022596], [1.06382, 1.5035, 4.672768], [4.473134, 1.5035, 9.32294], [12.999359, 0.0, 4.649708], [16.408673, 0.0, 9.29988], [5.219665, 0.0, 13.950052], [5.754809, 1.5035, 4.627576], [9.164123, 1.5035, 9.277748], [12.573437, 1.5035, 13.92792], [14.579031, 0.0, 1.806134], [3.390023, 0.0, 6.456306], [6.799337, 0.0, 11.106478], [7.297231, 1.5035, 1.777911], [10.706545, 1.5035, 6.428083], [14.115859, 1.5035, 11.078255], [3.428606, 0.0, 2.844038], [6.83792, 0.0, 7.49421], [10.247234, 0.0, 12.144382], [10.710405, 1.5035, 2.872261], [14.119719, 1.5035, 7.522433], [2.930711, 1.5035, 12.172605], [13.315765, 0.0, 15.018243], [16.742448, 0.0, 19.774853], [5.570809, 0.0, 24.531463], [6.289138, 1.5035, 14.905332], [9.715821, 1.5035, 19.661942], [13.142504, 1.5035, 24.418552], [8.546089, 0.0, 14.934102], [11.972772, 0.0, 19.690712], [15.399455, 0.0, 24.447322], [15.897395, 1.5035, 15.212763], [4.725756, 1.5035, 19.969373], [8.152439, 1.5035, 24.725983], [3.84897, 0.0, 15.200168], [7.275653, 0.0, 19.956778], [10.702336, 0.0, 24.713388], [11.027348, 1.5035, 15.204997], [14.454031, 1.5035, 19.961607], [17.880714, 1.5035, 24.718217], [5.654844, 0.0, 17.344032], [9.081527, 0.0, 22.100642], [12.50821, 0.0, 26.857252], [12.74874, 1.5035, 17.48442], [16.175423, 1.5035, 22.24103], [19.602106, 1.5035, 26.99764], [15.201043, 0.0, 17.786886], [18.627726, 0.0, 22.543496], [7.456087, 0.0, 27.300106], [8.111081, 1.5035, 17.623652], [11.537764, 1.5035, 22.380262], [14.964447, 1.5035, 27.136872], [10.4534, 0.0, 17.668337], [13.880083, 0.0, 22.424947], [17.306766, 0.0, 27.181557], [17.515017, 1.5035, 17.666661], [6.343378, 1.5035, 22.423271], [9.770061, 1.5035, 27.179881], [15.221551, 0.0, 13.9629], [4.049912, 0.0, 18.71951], [7.476595, 0.0, 23.47612], [7.939662, 1.5035, 13.919181], [11.366345, 1.5035, 18.675791], [14.793028, 1.5035, 23.432401], [8.736931, 0.0, 18.670136], [12.163614, 0.0, 23.426746], [15.590297, 0.0, 28.183356], [15.831901, 1.5035, 18.731787], [19.258584, 1.5035, 23.488397], [2.177276, 1.5035, 0.024661], [10.17724, 0.0, 15.802193], [13.603923, 0.0, 20.558803], [17.030606, 0.0, 25.315413], [17.593019, 1.5035, 15.820677], [6.42138, 1.5035, 20.577287], [9.848063, 1.5035, 25.333897], [13.60289, 0.0, 16.875438], [17.029573, 0.0, 21.632048], [5.857934, 0.0, 26.388658], [6.51532, 1.5035, 16.744516], [9.942003, 1.5035, 21.501126], [13.368686, 1.5035, 26.257736]]}, "structure_after_relaxing_A": {"symbols": ["O", "O", "O", "O", "O", "O", "O", "O", "O", "O", "O", "O", "O", "O", "O", "O", "O", "O", "O", "O", "O", "O", "O", "O", "O", "O", "O", "O", "O", "O", "O", "O", "O", "O", "O", "O", "Al", "Al", "Al", "Ga", "Ga", "Ga", "Al", "Al", "Al", "Ga", "Ga", "Ga", "Ga", "Ga", "Ga", "Ga", "Ga", "Ga", "Ga", "Ga", "Ga", "Ga", "Ga", "Ga", "O", "O", "O", "O", "O", "O", "O", "O", "O", "O", "O", "O", "O", "O", "O", "O", "O", "O", "O", "O", "O", "O", "O", "O", "O", "O", "O", "O", "O", "O", "O", "O", "O", "O", "O", "O", "In", "In", "In", "Al", "Al", "Al", "Ga", "Ga", "Ga", "Al", "Al", "Al", "Ga", "Ga", "Ga", "Ga", "Ga", "Ga", "Ga", "Ga", "Ga", "Ga", "Ga", "Ga"], "cell": [[14.598322, 0.0, 0.0], [0.0, 3.007, 0.0], [5.909669, 0.0, 28.220346]], "positions": [[3.28241, -0.0, 0.944089], [6.747688, 0.0, 5.634702], [10.1381, 0.0, 10.295847], [10.548452, 1.5035, 0.997622], [13.921645, 1.5035, 5.657478], [2.748251, 1.5035, 10.265489], [12.945705, -0.0, 1.010709], [1.728634, 0.0, 5.692191], [5.121672, 0.0, 10.371768], [5.618357, 1.5035, 0.939273], [9.061015, 1.5035, 5.612234], [12.445538, 1.5035, 10.241085], [8.108655, -0.0, 1.19313], [11.585209, 0.0, 5.845456], [15.004793, 0.0, 10.51297], [0.915948, 1.5035, 1.2048], [4.267866, 1.5035, 5.875997], [7.657192, 1.5035, 10.512012], [9.822551, -0.0, 3.440901], [13.241056, 0.0, 8.10506], [16.88575, -0.0, 12.67476], [2.560536, 1.5035, 3.428497], [5.960077, 1.5035, 8.074518], [9.295045, 1.5035, 12.745167], [5.080444, -0.0, 3.588073], [8.499308, 0.0, 8.258325], [11.798606, 0.0, 12.9725], [12.348305, 1.5035, 3.69122], [15.765249, 1.5035, 8.338282], [4.710416, 1.5035, 13.002591], [14.672719, -0.0, 3.646816], [3.480254, 0.0, 8.315814], [6.985409, 0.0, 12.984845], [7.484048, 1.5035, 3.645995], [10.904619, 1.5035, 8.293038], [14.127451, 1.5035, 12.883142], [4.966883, -0.0, -0.009458], [8.417592, 0.0, 4.650635], [11.809268, -0.0, 9.288174], [12.279757, 1.5035, -0.026058], [1.06382, 1.5035, 4.672768], [4.478331, 1.5035, 9.297033], [13.001165, -0.0, 4.635082], [16.408673, 0.0, 9.29988], [5.325459, 0.0, 13.965105], [5.742863, 1.5035, 4.61534], [9.164123, 1.5035, 9.277748], [12.432694, 1.5035, 14.00573], [14.613895, -0.0, 1.76654], [3.390023, 0.0, 6.456306], [6.80185, 0.0, 11.128173], [7.249494, 1.5035, 1.786223], [10.706545, 1.5035, 6.428083], [14.084113, 1.5035, 11.029913], [3.412005, -0.0, 2.806255], [6.83792, 0.0, 7.49421], [10.175172, 0.0, 12.163197], [10.710592, 1.5035, 2.861668], [14.119719, 1.5035, 7.522433], [3.131937, 1.5035, 12.083825], [13.36307, 0.0, 15.062851], [16.742448, 0.0, 19.774853], [5.585069, -0.0, 24.521472], [6.257939, 1.5035, 14.923532], [9.715821, 1.5035, 19.661942], [13.120557, 1.5035, 24.470197], [8.520628, 0.0, 14.962632], [11.972772, 0.0, 19.690712], [15.407685, -0.0, 24.422514], [15.935157, 1.5035, 15.209937], [4.725756, 1.5035, 19.969373], [8.172595, 1.5035, 24.750546], [3.923639, 0.0, 15.210306], [7.275653, 0.0, 19.956778], [10.684914, -0.0, 24.687246], [10.969593, 1.5035, 15.23684], [14.454031, 1.5035, 19.961607], [17.893059, 1.5035, 24.727773], [5.678208, 0.0, 17.374583], [9.081527, 0.0, 22.100642], [12.276431, 0.0, 26.94832], [12.747492, 1.5035, 17.489338], [16.175423, 1.5035, 22.24103], [19.669536, 1.5035, 26.974392], [15.216921, 0.0, 17.800383], [18.627726, 0.0, 22.543496], [7.55669, -0.0, 27.248455], [8.131717, 1.5035, 17.615134], [11.537764, 1.5035, 22.380262], [14.826253, 1.5035, 27.137375], [10.457046, 0.0, 17.689079], [13.880083, 0.0, 22.424947], [17.21077, -0.0, 27.163442], [17.528884, 1.5035, 17.6571], [6.343378, 1.5035, 22.423271], [9.936994, 1.5035, 27.229135], [15.241211, -0.0, 13.960448], [4.049912, 0.0, 18.71951], [7.493617, 0.0, 23.488006], [7.913115, 1.5035, 13.966952], [11.366345, 1.5035, 18.675791], [14.789071, 1.5035, 23.454579], [8.736146, 0.0, 18.686953], [12.163614, 0.0, 23.426746], [15.492964, -0.0, 28.175639], [15.845958, 1.5035, 18.743076], [19.258584, 1.5035, 23.488397], [2.312335, 1.5035, -0.049867], [10.138289, 0.0, 15.848655], [13.603923, 0.0, 20.558803], [17.021798, -0.0, 25.293061], [17.63589, 1.5035, 15.804093], [6.42138, 1.5035, 20.577287], [9.878455, 1.5035, 25.371317], [13.620177, 0.0, 16.916181], [17.029573, 0.0, 21.632048], [5.925154, -0.0, 26.368591], [6.51989, 1.5035, 16.761187], [9.942003, 1.5035, 21.501126], [13.173333, 1.5035, 26.34987]]}}, "run_times": ["r²SCAN relaxation of a strained layer in the DFT code, 2 runs (20 atoms): 19 to 139 s each on 16 vCPUs (AMD EPYC, Intel Xeon).", "r²SCAN bands and permittivity of a strained layer in the DFT code, 2 runs (20 atoms): 104 to 109 s each on 16 vCPUs (Intel Xeon).", "r²SCAN, HSE06, dielectric-dependent hybrid and spin–orbit levels of a strained layer in the DFT code, 2 runs (20 atoms): 35 to 86 s each on 16 vCPUs (AMD EPYC, Intel Xeon).", "r²SCAN relaxation of the superlattice (120 atoms): 92 s on 16 vCPUs (AMD EPYC)."]}